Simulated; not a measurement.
{"film": "amorphous In–Ga–Zn oxide (In:Ga:Zn = 10:1:1)", "defect": "an oxygen vacancy", "method": "Plane-wave PAW DFT in VASP 6.6.1, with the potentials In_d, Ga_d_GW, Zn, O and H, at 450 eV, in a periodic amorphous cell of about 72 metal atoms, made self-consistent at the one k-point (¼, ¼, ¼). Each run begins with a rough one in PBEsol, which in a charged cell gives a BRMIX warning, as it starts from neutral atoms. Every run is a single point at a structure that r²SCAN relaxed in our DFT code, in a cell that a learned potential had quenched. A defect's structure is a minimum from a search about one site. It needn't be the lowest there, nor its charge the stable one. The cell has one defect for about 100 O, and a uniform background cancels any charge. Its O are matched to the perfect film's by the least movement, which also names any vacant site, and a distance from the defect is from the nearest of that site and its H. The O K edge is the absorption of X-rays by one O's 1s electron, in the dipole approximation, as the mean of three polarisations. The cell is made self-consistent, without spin, with a whole 1s electron or half of one taken from that O and from the cell, in the meta-GGA r²SCAN or LAK. With that density held, the empty levels are found at four special k-points. A line's energy is its level, plus the cost in total energy of the whole hole in the same functional, plus one constant for each method, which puts crystalline ZnO's highest peak at 537.6 eV, the median of seven published spectra, which span 1.1 eV. Lines are Gaussians, 1 eV wide at half height, and there are no vibrations or excitations of a second electron. Everything is for 528 to 548 eV. The edge is where the cross-section first reaches 0.25 Mb, the mean energy is weighted by it, and a peak is a maximum that stands out by 3% of the highest. An initial-state shift is the depth of r²SCAN's 1s level with no hole, less the mean in the perfect cell. For that, the levels of the half of the atoms that lie furthest from the defect are aligned with the perfect cell's. The O is the hydroxyl's, or at a vacancy the one within 4 Å whose level the vacancy changes most, up or down. It's compared with the O at the same site of the perfect film. A film's spectrum would be the mean over all its O. The initial-state shifts aren't corrected for the charged defect's periodic images or background. In, Ga and Zn count as bonded to O within 2.65, 2.35 and 2.5 Å, and to H within 2.45, 2.2 and 2.25, and H to O within 1.3.", "film's_making": "The film is modelled by 7 cubic, periodic and stoichiometric cells of 177 atoms, with no surface and no hydrogen of their own. A learned potential cooled each from a melt, at 30 K/ps from 1,900 to 700 K, at no pressure. Most compositions were cooled more slowly, but those like this one then tend to crystallise. 1 more of this film's cells was dropped for beginning to crystallise. r²SCAN relaxed the cells to zero pressure, though a cube keeps a shear stress of about 1 GPa, and aged them: it put a vacancy (neutral, and +2) or a proton at each O, or a hydride beside each metal atom, relaxed, undid that and relaxed again, and kept any form that was over 0.04 eV lower with no O–O or metal–metal bond. A wider search can still find lower ones. A sputtered or ALD film isn't made so, and its structure may differ.", "known_errors": "At three sites in r²SCAN with a whole hole, a 3×3×3 mesh in place of the four k-points changed the cross-section by 1% on average, and moved the edge and peaks by at most 0.1 eV, though a faint peak can come or go. No larger cell was tried, and no second code has repeated a spectrum.", "lab_check": "Six measured peaks of crystalline β-Ga₂O₃, In₂O₃ and Mg(OH)₂ were compared with our nearest ones. On the scale that we had fixed beforehand, from the highest peaks of ZnO and MgO, r²SCAN's with a whole hole were 1.0 eV off on average, or 30% of the peaks' spacing, which misses our bar of 15%. That matched different peaks of MgO, so after seeing the spectra we set the scale here on ZnO alone. On it the miss is 0.5 eV (15%) with a whole hole in either functional, which is no fresh test. Half a hole does as well on the oxides, but gives no separate first peak in the hydroxide. The heights weren't checked, and we found no measured spectrum of a film like these or of a defect.", "series": "O K edges: oxygen vacancies in amorphous In–Ga–Zn oxide (In:Ga:Zn = 10:1:1)", "cell": {"name": "cell 3, site 87", "atoms_with_no_defect": "In60 Ga6 Zn6 O105", "side_Å": 13.24, "film's_density_g/cm³": 6.57}, "charge": "+2", "metals_about_the_vacant_site_in_the_perfect_film": "In3Zn", "atoms_within_4_Å_of_the_defect_or_described_below,_by_their_numbers_in_this_cell,_xyz_in_Å": "the vacant site: 0.00 0.00 0.00; O 101: -0.09 1.31 -0.76; Zn 68: 1.77 0.77 -0.81; In 38: -1.52 1.20 1.12; O 160: -0.09 -1.82 -1.33; In 46: 0.79 -2.08 0.53; In 24: -1.29 -0.10 -1.91; O 138: -2.53 -0.20 -0.10; O 131: 2.60 -1.00 -0.16; O 155: 1.49 -0.99 2.20; O 132: 0.19 2.18 2.02; O 114: -1.22 -0.11 2.77; Ga 65: -0.60 3.22 -1.05; O 126: 2.99 1.84 0.27; O 169: -2.34 2.62 -0.29; In 3: 0.70 0.63 3.43; O 147: -0.56 -3.06 1.80; O 163: 2.53 0.74 -2.54; O 103: -0.01 -0.21 -3.76; In 17: 3.44 -0.06 1.61; In 15: 0.99 -2.11 -3.11; In 47: -2.06 -1.94 2.75", "O": "atom 101", "is": "the most changed O within 4 Å", "neighbours_(and_how_many_O_each_metal_has)": "Zn at 1.94 Å (4 O), Ga at 1.99 Å (5 O), In at 2.19 Å (6 O), In at 2.37 Å (6 O)", "from_the_defect_Å": 1.52, "in_the_perfect_film": "Ga at 1.90 Å (5 O), Zn at 2.07 Å (5 O), In at 2.20 Å (6 O), In at 2.27 Å (7 O)", "moved_from_there_Å": 1.28, "initial-state_shift_in_r²SCAN_eV": 0.36, "of_which_the_change_from_the_perfect_film_eV": 0.84, "absorption_in_the_perfect_film": {"cross-section_in_Mb_at_every_0.5_eV_from_528_eV": {"r²SCAN, whole hole": "0.00 0.00 0.00 0.00 0.01 0.03 0.08 0.17 0.29 0.50 0.73 0.83 0.76 0.73 0.77 0.80 0.74 0.69 0.69 0.70 0.67 0.64 0.64 0.66 0.73 0.80 0.80 0.69 0.56 0.48 0.43 0.41 0.40 0.38 0.39 0.38 0.36 0.32 0.29 0.27 0.27", "r²SCAN, half a hole": "0.00 0.00 0.00 0.01 0.03 0.07 0.13 0.21 0.32 0.50 0.70 0.78 0.75 0.78 0.83 0.85 0.80 0.80 0.82 0.80 0.75 0.73 0.73 0.77 0.82 0.93 1.03 0.95 0.77 0.63 0.56 0.51 0.48 0.49 0.50 0.47 0.43 0.37 0.34 0.33 0.33", "LAK, whole hole": "0.00 0.00 0.00 0.00 0.01 0.03 0.09 0.17 0.30 0.50 0.72 0.81 0.74 0.72 0.76 0.78 0.72 0.66 0.66 0.66 0.64 0.62 0.61 0.62 0.68 0.75 0.77 0.68 0.55 0.47 0.42 0.41 0.40 0.39 0.39 0.37 0.35 0.31 0.28 0.27 0.27"}, "peaks_in_eV_(and_Mb)": {"r²SCAN, whole hole": "533.4 (0.83), 535.4 (0.80), 540.8 (0.82)", "r²SCAN, half a hole": "535.4 (0.85), 537.1 (0.82), 541.0 (1.03)", "LAK, whole hole": "533.4 (0.81), 535.3 (0.78), 540.8 (0.77)"}, "edge_eV": {"r²SCAN, whole hole": 531.85, "r²SCAN, half a hole": 531.72, "LAK, whole hole": 531.84}, "mean_energy_eV": {"r²SCAN, whole hole": 538.76, "r²SCAN, half a hole": 539.03, "LAK, whole hole": 538.75}}, "absorption_with_the_defect": {"cross-section_in_Mb_at_every_0.5_eV_from_528_eV": {"r²SCAN, whole hole": "0.00 0.00 0.00 0.00 0.00 0.01 0.04 0.11 0.21 0.37 0.58 0.87 1.30 1.46 1.13 0.79 0.63 0.60 0.60 0.63 0.64 0.63 0.65 0.65 0.63 0.59 0.54 0.46 0.39 0.39 0.39 0.37 0.36 0.37 0.34 0.32 0.30 0.30 0.31 0.35 0.36", "r²SCAN, half a hole": "0.00 0.00 0.00 0.00 0.01 0.04 0.09 0.16 0.25 0.36 0.49 0.76 1.25 1.46 1.22 0.99 0.85 0.76 0.74 0.77 0.79 0.81 0.80 0.81 0.81 0.78 0.68 0.56 0.53 0.52 0.47 0.45 0.47 0.43 0.40 0.36 0.34 0.35 0.38 0.41 0.39", "LAK, whole hole": "0.00 0.00 0.00 0.00 0.00 0.01 0.04 0.12 0.22 0.38 0.59 0.87 1.28 1.44 1.11 0.76 0.61 0.57 0.56 0.59 0.60 0.60 0.61 0.62 0.61 0.56 0.53 0.45 0.38 0.37 0.39 0.37 0.36 0.37 0.34 0.32 0.30 0.29 0.31 0.35 0.35"}, "peaks_in_eV_(and_Mb)": {"r²SCAN, whole hole": "534.4 (1.47), 539.3 (0.65)", "r²SCAN, half a hole": "534.4 (1.46), 539.6 (0.81)", "LAK, whole hole": "534.4 (1.45), 539.6 (0.62)"}, "edge_eV": {"r²SCAN, whole hole": 532.14, "r²SCAN, half a hole": 532.0, "LAK, whole hole": 532.1}, "mean_energy_eV": {"r²SCAN, whole hole": 538.42, "r²SCAN, half a hole": 538.65, "LAK, whole hole": 538.4}}, "change_from_the_perfect_film_eV": {"edge": {"r²SCAN, whole hole": 0.29, "r²SCAN, half a hole": 0.28, "LAK, whole hole": 0.26}, "mean energy": {"r²SCAN, whole hole": -0.34, "r²SCAN, half a hole": -0.38, "LAK, whole hole": -0.35}}, "run_times": ["r²SCAN ground state, with core levels and field gradients, in VASP, 2 runs (176 to 177 atoms): 605 to 698 s each on 16 vCPUs (AMD EPYC, Intel Xeon).", "r²SCAN single point with a core hole, and its absorption at that density, in VASP, 2 runs (176 to 177 atoms): 1,487 to 1,555 s each on 16 vCPUs (AMD EPYC, Intel Xeon).", "r²SCAN single point with half a core hole, and its absorption at that density, in VASP, 2 runs (176 to 177 atoms): 2,049 to 2,429 s each on 16 vCPUs (AMD EPYC, Intel Xeon).", "LAK single point with a core hole, and its absorption at that density, in VASP, 2 runs (176 to 177 atoms): 2,505 to 2,786 s each on 16 vCPUs (AMD EPYC, Intel Xeon).", "LAK ground state, with core levels and field gradients, in VASP, 2 runs (176 to 177 atoms): 567 to 1,110 s each on 16 vCPUs (AMD EPYC)."]}